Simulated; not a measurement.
{"formula": "Cs2Li2SrF7", "space_group": "C2/m", "property": "relaxed structure and formation energy", "method": {"name": "r²SCAN", "program": "dft", "known_error": "On oxides and halides in our tests, it missed measured formation enthalpies by 0.07 eV per atom and volumes by 1% on average. Its competing phases and elements may have used any of our builds. Put on one zero, their energies agreed within 0.13 meV per atom in nine of ten, but about one magnetic run in fifty ended in another state."}, "notes": ["The hull is built from a list of measured and predicted phases of these elements, in the same method. Most of those were relaxed by a learned potential and then loosely by DFT, which in a few left the potential's cell as it was.", "The states at the Fermi level are averaged over about 0.1 eV.", "A label such as F1 counts that element's sites, in the structure's order.", "The formation energy is relative to bcc Cs, bcc Li, fcc Sr (ferromagnetic in r²SCAN, unlike the real metal; the moments lower that metal by about 8 meV per Sr atom) and F₂ molecules.", "Our list of phases has no other structure of this formula, so none was compared.", "r²SCAN can give a metal moments that are too large, or that the real one lacks, and can choose the wrong order."], "caution": "Some of these results are doubtful; see the notes after them.", "values": {"formation_energy_eV_per_atom": -3.04, "energy_above_hull_meV_per_atom": 67, "cohesive_energy_eV_per_atom": 4.08, "band_gap_eV": 0.0, "states_at_fermi_level_per_eV_per_atom": 0.54, "unenhanced_sommerfeld_coefficient_mJ_per_K2_per_mol_of_atoms": 1.27, "density_g_per_cm3": 4.52, "volume_Å3_per_atom": 15.32, "magnetic_order": "ferromagnetic", "kind_of_order_is_decided_in_this_method": false, "net_moment_μB_per_formula_unit": 1.0, "dimensions_of_bonding": 3, "is_polar": false, "nearest_neighbours_Å": {"Li–F": 1.94, "Sr–F": 2.57, "Cs–F": 2.86}, "neighbours": {"Cs": "9 F at 2.86 to 3.17 Å", "Li": "6 F at 1.94 to 2.09 Å [LiF₆ octahedron, angles 80 to 100°]", "Sr": "12 F at 2.57 to 2.92 Å [distorted SrF₁₂ cuboctahedron]", "F1": "2 Li at 1.94 Å (180° apart) and 4 Sr (2 at 2.86 and 2 at 2.92 Å)", "F2": "1 Li at 1.95 Å and 5 Cs at 2.86 to 3.17 Å", "F3": "2 Li at 2.04 and 2.09 Å (163° apart), 2 Sr at 2.57 and 2.67 Å and 2 Cs at 3.06 and 3.11 Å"}, "shortest_distances_of_other_pairs_Å": {"Li–Sr": 3.43, "Cs–Li": 3.5, "Li–Li": 3.88, "Cs–Sr": 3.95}, "lowest_mixture_of_other_formulas": [{"formula": "CsLiF2", "space_group": "C2/c", "share_of_atoms": 0.333, "formation_energy_eV_per_atom": -3.019, "structure_is_from": "the Materials Project"}, {"formula": "CsF2", "space_group": "I4/mmm", "share_of_atoms": 0.25, "formation_energy_eV_per_atom": -2.049, "structure_is_from": "Alexandria"}, {"formula": "SrF2", "space_group": "Fm-3m", "share_of_atoms": 0.25, "formation_energy_eV_per_atom": -4.24, "structure_is_from": "the Materials Project"}, {"formula": "LiF", "space_group": "Fm-3m", "share_of_atoms": 0.167, "formation_energy_eV_per_atom": -3.171, "structure_is_from": "the Materials Project"}], "energy_above_that_mixture_meV_per_atom": 67}, "structure": {"cell": {"a": 5.834, "b": 5.725, "c": 11.319, "beta": 103.41}, "sites": [["Cs", "4i", 0.1859, 0, 0.3587], ["Li", "4i", 0.405, 0, 0.824], ["Sr", "2a", 0, 0, 0], ["F", "2b", 0, 0.5, 0], ["F", "4i", 0.3152, 0, 0.647], ["F", "8j", 0.1636, 0.2533, 0.8514]], "relaxed_in": "r²SCAN", "before_relaxation": {"source": "a calculated one from the Alexandria database", "space_group": "C2/m", "cell": {"a": 5.882, "b": 5.853, "c": 11.564, "beta": 103.44}, "sites": [["Cs", "4i", 0.1824, 0, 0.3564], ["Li", "4i", 0.4077, 0, 0.8258], ["Sr", "2a", 0, 0, 0], ["F", "2b", 0, 0.5, 0], ["F", "4i", 0.317, 0, 0.644], ["F", "8j", 0.1657, 0.251, 0.8508]]}}, "notes_on_the_results": {"notes": ["DFT reaches this structure both by itself and after a learned potential has taken the relaxation's first steps. No distortion of lower symmetry was looked for, except any that an order of spins or orbitals brings, so the crystal may be unstable against one.", "Through its 6 F, Li shares faces with 4 Sr, and corners with 5 Li (Li–F–Li 163 to 180°). Through its 12 F, Sr shares faces with 8 Li and 4 Sr, and corners with 4 Sr. That count leaves out Cs.", "The magnetic order is undecided, since the lowest states are too close to rank with confidence.", "Its Fermi level lies about 0.1 eV below a gap of about 7.3 eV, with 1 hole between them for every 12 atoms. The crystal's carriers and moments are those of holes in its anions' p bands. A functional without exact exchange spreads such holes too far, and so can a hybrid on the same symmetric structure. A real crystal would probably trap them, on single anions or in bonds between two, and not be a magnetic metal."]}, "run_times": {"relaxation_and_ground_state": ["The learned potential PET-MAD, first guess at the structure, which DFT may not use (12 atoms): 8 s on 4 vCPUs (AMD EPYC).", "r²SCAN single point, 5 runs (12 atoms): from 5 s (96 k-points, light settings) to 8 s (128 k-points, spin-polarised, light settings) on 4 vCPUs (AMD EPYC), summing to 33 s.", "r²SCAN single point, 9 runs (spin-polarised): from 5 s (24 atoms, 48 k-points, light settings) to 18 s (24 atoms, 288 k-points) on 16 vCPUs (AMD EPYC), summing to 94 s.", "r²SCAN relaxation, 3 runs (12 atoms, spin-polarised): from 8 s (96 k-points, 5 steps) to 14 s (243 k-points, 8 steps) on 16 vCPUs (AMD EPYC), summing to 35 s.", "r²SCAN single point with band energies, 2 runs (12 atoms, 576 k-points, spin-polarised): 16 s (bands at 10 k-points) and 20 s (bands at 320 k-points) on 16 vCPUs (AMD EPYC).", "Together these used 47 vCPU-minutes."]}}